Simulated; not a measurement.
{"formula": "NiNp3O10", "space_group": "P-1", "property": "magnetic ground state among collinear orders", "method": {"name": "r²SCAN", "program": "dft", "known_error": "On compounds of Ce, Yb and the actinides in our tests, it told rightly whether a magnet has a net moment or is an antiferromagnet in 29 of 41, and gave moments to 30 of 43 that have no magnetic order."}, "notes": ["The moments are spins alone, and a site's is that within a sphere whose radius is about 0.4 of its atom's shortest bond.", "A label such as Np1 counts that element's sites, in the structure's order.", "The values with spin–orbit coupling rest on a further run, with no atom moved and the spins started along c. All the others leave it out. A small change in an actinide's spin doesn't show that the coupling matters little.", "A partly filled 5f shell has several states in r²SCAN, and a calculation can end in one that is up to 0.1 eV per atom above the lowest, with another gap and another ranking of the magnetic orders.", "The moments on neptunium are the spins alone, without the orbital moment, which opposes the spin and is usually as large or larger. The real moments on neptunium, and their order, may be quite different, or they may vanish.", "r²SCAN puts the filled 5f levels of neptunium too high and the empty ones too low, so the real gap may be much wider than r²SCAN's, as it was by 1.5 to 2 eV in our tests of three dioxides.", "With spin–orbit coupling a gap in r²SCAN is usually too narrow, so it needn't be nearer the real one than the gap without."], "caution": "Some of these results are doubtful; see the notes after them.", "structure": {"cell": {"a": 5.441, "b": 5.498, "c": 7.509, "alpha": 71.04, "beta": 70.43, "gamma": 73.04}, "sites": [["Ni", "1a", 0, 0, 0], ["Np", "1b", 0, 0, 0.5], ["Np", "2i", 0.4762, 0.5493, 0.2273], ["O", "2i", 0.0806, 0.9231, 0.2527], ["O", "2i", 0.2274, 0.3374, 0.347], ["O", "2i", 0.2823, 0.2384, 0.8756], ["O", "2i", 0.3069, 0.6942, 0.959], ["O", "2i", 0.323, 0.7182, 0.5273]], "relaxed_in": "r²SCAN", "starting_structure": "a guess, made by putting other elements into another crystal's structure, and relaxing or resizing it with learned potentials"}, "values": {"magnetic_order": "antiferromagnetic", "kind_of_order_is_decided_in_this_method": true, "net_moment_μB_per_formula_unit": 0.0, "site_moments_μB": {"Ni": [1.57, -1.57], "Np1": [0.99, -0.99], "Np2": [0.9, -0.9], "O5": [0.05, -0.05]}, "with_spin_orbit": {"sizes_of_spin_moments_μB": {"Ni": 1.56, "Np": {"from": 0.82, "to": 0.93}}}, "without_it_on_the_same_k_points": {"sizes_of_spin_moments_μB": {"Ni": 1.57, "Np": 0.93}}, "list_of_orders": [{"order": "the ground state's order (spins opposed in all of the Ni–Np2 pairs at 3.50 Å, all of the Np2–Np2 pairs at 3.54 Å, all of the Np1–Np2 pairs at 3.61 Å, none of the Ni–Np1 pairs at 3.75 Å, none of the Ni–Np2 pairs at 3.91 Å and all of the Np1–Np2 pairs at 4.13 Å)", "energy_meV_per_magnetic_atom": -1.9}, {"order": "parallel spins", "energy_meV_per_magnetic_atom": 0}, {"order": "spins opposed in none of the Ni–Np2 pairs at 3.50 Å, all of the Np2–Np2 pairs at 3.54 Å, none of the Np1–Np2 pairs at 3.61 Å, none of the Ni–Np1 pairs at 3.75 Å, half of the Ni–Np2 pairs at 3.91 Å and all of the Np1–Np2 pairs at 4.13 Å", "energy_meV_per_magnetic_atom": 4.7}, {"order": "spins opposed in none of the Ni–Np2 pairs at 3.50 Å, all of the Np2–Np2 pairs at 3.54 Å, all of the Np1–Np2 pairs at 3.61 Å, all of the Ni–Np1 pairs at 3.75 Å, all of the Ni–Np2 pairs at 3.91 Å and all of the Np1–Np2 pairs at 4.13 Å", "energy_meV_per_magnetic_atom": 28}, {"order": "Ni opposed to Np (spins opposed in all of the Ni–Np2 pairs at 3.50 Å, none of the Np2–Np2 pairs at 3.54 Å, none of the Np1–Np2 pairs at 3.61 Å, all of the Ni–Np1 pairs at 3.75 Å, all of the Ni–Np2 pairs at 3.91 Å and none of the Np1–Np2 pairs at 4.13 Å)", "energy_meV_per_magnetic_atom": 32}]}, "ground_state": {"method": "r²SCAN", "program": "dft", "energy_above_hull_meV_per_atom": 0}, "notes_on_the_results": {"notes": ["By their coarse meshes of k-points, the list's energies can be several meV off.", "Spins are opposed in all of the Ni–Np2 pairs at 3.50 Å and in all of the Np2–Np2 pairs at 3.54 Å. The pairs that O bridges at over 140° are Ni–O–Np at 3.75 Å (149°) and 3.91 Å (145 to 178°), all parallel; and Np–O–Np at 4.13 Å (167°), all opposed.", "This is the lowest state found from 19 collinear starts. The list's distances and energies, per Ni or Np atom, are from rougher runs with fewer k-points, on the structure relaxed from parallel spins. With the full k-points, and relaxed only where that promised a gain, this state lies 1.9 meV per Ni or Np atom below parallel spins. Relaxing this order promised next to no gain, so its structure is the one to which the parallel start relaxed. The list leaves out further states, from +6.7 up."]}}